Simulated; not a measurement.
{"formula": "NiPdAu2Bi6", "space_group": "P2_1/c", "property": "Mössbauer parameters", "of": {"nucleus": "197Au"}, "method": {"name": "r²SCAN+rVV10", "program": "dft", "known_error": "Those of linear gold(I) were 11 to 38% too small, and those of square-planar gold(III) up to 1.9 mm/s off, most of all where the measured one is near zero."}, "notes": ["Spin–orbit coupling is left out, which can move the gradients at and beside Au and Bi. In our tests it moved some heavy elements' by next to nothing, and Bi's in Bi₂Se₃ by over half.", "The line was fitted to shifts from −1.47 to +2.45 mm/s, so one outside that range may be further off."], "values": {"sites": {"Au": {"isomer_shift_mm_per_s": null, "quadrupole_splitting_mm_per_s": 0.71, "Vzz_1e21_V_per_m2": 6.52, "asymmetry": 0.43, "Vzz_axis": "at 61° to its shortest bond (to Bi)"}}}, "structure": {"cell": {"a": 7.368, "b": 6.834, "c": 11.885, "beta": 124.77}, "sites": [["Ni", "2a", 0, 0, 0], ["Pd", "2d", 0.5, 0, 0.5], ["Au", "4e", 0.3448, 0.1626, 0.8093], ["Bi", "4e", 0.0701, 0.5099, 0.743], ["Bi", "4e", 0.2245, 0.6632, 0.0805], ["Bi", "4e", 0.3792, 0.1714, 0.0843]], "relaxed_in": "r²SCAN+rVV10", "starting_structure": "a calculated one from the Alexandria database"}, "ground_state": {"method": "r²SCAN+rVV10", "program": "dft", "energy_above_hull_meV_per_atom": 52, "magnetic_order": "none"}, "notes_on_the_results": {"notes": ["The parameters are for atoms at rest. Velocities are for the γ ray of 77.3 keV. The splitting has the sign of eQVzz, for the ground level's tabulated quadrupole moment Q of +547 mb (Stone, IAEA, INDC(NDS)-0833, 2021).", "At Au the isomer shift comes out as +2.48 mm/s.", "At Au, a coarser mesh of k-points changes the quadrupole splitting by 0.04 mm/s.", "By Löwdin's projections in the DFT code, Au's d orbitals hold 9.67 electrons, and dxy + dx²−y² − (dxz + dyz)/2 − dz² is −0.03, with z along the axis of Vzz. These counts move charge from anions to cations, so they compare only between sites with like neighbours, and to about 0.03 electron. A positive imbalance makes Vzz more positive, but uneven p orbitals, which aren't counted, often outweigh it.", "The isomer shift is against a source in Pt, from the density at the nucleus by a straight line that is fitted to the measured shifts of 12 sites. It misses those by nearly a fifth of their range, so the shift isn't given as a value."]}, "run_times": {"this_property": ["r²SCAN+rVV10 single point with electric field gradients (20 atoms, 420 k-points): 2.1 min on 16 vCPUs (Intel Xeon).", "r²SCAN+rVV10 single point with electric field gradients on a coarser k-mesh as a check (20 atoms, 200 k-points): 44 s on 16 vCPUs (Intel Xeon).", "r²SCAN+rVV10 single point (20 atoms, 200 k-points): 77 s on 16 vCPUs (Intel Xeon).", "Together these used 65 vCPU-minutes."]}}